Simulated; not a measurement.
{"step": "Al(CH3)2Cl* → Al(CH3)Cl* + CH3*", "covered_by": "Ti*, 26 in the cell, or 19.0 a nm²", "face": "γ-TiAl(110)", "about": "Part of a network of reactions for the thermal atomic layer deposition of TiAl on itself. The slab was cut from the crystal at rev-vdW-DF2's lattice (a = 2.808, c = 4.064 Å), and is 8.4 Å thick, with its lowest 57% of atoms held and Al outermost. Its indices are those of the usual four-atom cell, whose a is √2 times that one. In rev-vdW-DF2 it had the lowest surface energy, by only 1 to 3%, of 8 endings of 5 low-index faces that aren't polar, each in its smallest cell, at chemical potentials midway between those of the film's equilibria with its two neighbouring solids. In rev-vdW-DF2's tests of this slab with Cl, CO and an adatom, a finer k-mesh than the energies' moved an energy of adsorption by up to 0.02 eV (1.3%), a wider cell (where the site was the same) by 0.02 eV (1.4%), and more held layers by 0.09 eV (6.0%), where the percentages are of those energies' mean size. The film is taken to be this form of the crystal, though it may grow in another, or be amorphous. The clean slab has no moment in rev-vdW-DF2, but r²SCAN+rVV10 has a magnetic state that is 5 meV an atom lower, which isn't used.", "method": "Plane-wave PAW DFT in our DFT code. rev-vdW-DF2 made the structures and vibrations, from starts that learned potentials proposed, and r²SCAN+rVV10, optB88-vdW and RPBE are single points on those structures. optB88-vdW is close kin to rev-vdW-DF2, so their agreement shows little. RPBE has no dispersion, so it binds large fragments too weakly, to the slab and to each other. A star marks what is adsorbed. Energies are electronic, with no zero-point energy unless they say so. PET-MAD ran with D3 dispersion. The slab is Al48Ti36, with its lowest 48 atoms held, in a cell of 1.37 nm² by 27.5 Å, with a dipole correction. Its k-mesh is 2×2 shifted for structures and 3×3 for energies, which are extrapolated from a Gaussian smearing of 0.2 eV. Each energy had a search for lower electronic states. rev-vdW-DF2's also tested for a magnet, and the other methods have spin only where it found one. In a bond or a structure the slab's atoms are marked (s) and the layer's (l), and z is from the slab's highest atom under the layer alone. Atoms count as bonded within 1.22 times the sum of their covalent radii plus 0.1 Å, and hollows of different stacking aren't told apart. Wavenumbers are with the slab held still, so by the reduced mass the stretch of a bond to one of its atoms is too low, by up to about half where that atom is much the lighter. The layer is held still too, so the stretch of a heavy atom's bond to one of its light atoms can be several times too low. The layer serves as the surface. Its atoms stay near their places in the lowest arrangement found in which all touch the slab, and none of the slab's moves by over about 1.8 Å. Each energy is taken against that layer alone. Whatever the equation names is added to the whole layer. Whether such a layer would form, or last at a process's temperature, isn't tested here. Each reactant and product is at its lowest found, in a cell of its own with the whole layer.", "the_layer_alone_in_rev-vdW-DF2": {"copies_by_their_bonds": {"Ti to 4 Al and 1 Ti": 12, "Ti to 1 Al": 10, "Ti to 2 Al": 4}, "contacts_of_bonding_length_between_copies": {"Ti–Ti": 82}}, "search": "The learned potential PET-MAD began 18 scans and 40 guesses with the bonds half made, and refined the lowest. DFT tried 2 of its lowest paths, and a lower one may exist. Moves between sites are taken to be faster than the step.", "known_errors": ["Against 15 barriers of small molecules on Ru, Rh, Ir and NiAl, derived from measurements (three are those of functionals that match molecular beams, one of them RPBE), the mean absolute error was 0.41 eV (46% of the mean size) in rev-vdW-DF2, 0.50 (55%) in r²SCAN+rVV10, 0.35 (39%) in optB88-vdW and 0.16 (18%) in RPBE. On average rev-vdW-DF2 put the 7 from the gas 0.56 eV (77%) too low, the 5 splittings on the surface 0.29 eV (31%) too low and the 3 recombinations 0.28 eV (22%) too high. In rev-vdW-DF2, 29 differences between them of over 0.2 eV (0.87 on average) were 58% off, and 86% had the right sign. So rev-vdW-DF2 missed our pass mark (0.2 eV and 25%, with differences under 50% off and 85% right in sign). RPBE met it. Trends between faces are barely tested. No measured case had a halogen, a precursor or a large ligand, or was on Mo or a silicide.", "In all 26 whole reactions that were checked against tabulated enthalpies (of metal halides, carbonyls and RuO₄), all four methods put the way from the gaseous precursor to the film too far uphill, by a mean 1.6 to 1.9 eV a molecule (47% to 57% of the mean size). Their spread doesn't show this error, and how it's shared among the steps is unknown.", "That check is of clean faces. Among spectators only two values were checked, water's binding among O on Ru and CO's barrier to burning among O on Rh (with 0.44 of a layer, against the measured 0.5), and the mean absolute error was 0.18 eV (20% of the mean size) in rev-vdW-DF2, 0.33 (37%) in r²SCAN+rVV10, 0.18 (21%) in optB88-vdW and 0.27 (30%) in RPBE. These are too few for a pass.", "A lower arrangement may exist. A fragment that is no step's reactant has seldom had such a start.", "Of 161 random states and tops on covered faces, a search twice as long from another seed found one lower by over 0.1 eV for 29 (18%), by 1.12 eV at most, and only a higher one for 25. It found one for 1 of the 2 that had none.", "In 14 random cases with no spin in the narrower cells, VASP's r²SCAN+rVV10 gave the saddles' heights over their two ends within 0.008 eV of this program's on average (1.0% of their mean size), and 0.04 eV at worst."], "outcome": "On the lowest proposed path DFT couldn't converge this step's saddle, so the barrier is only an estimate, which may be too high or too low. The top is no stationary point: DFT relaxed it with its reacting coordinates held where PET-MAD's path was highest, and with springs on any other bond within the adsorbate that was about to part. ", "top_above_the_reactants_eV": {"clean": {"rev-vdW-DF2": 0.08, "r²SCAN+rVV10": 0.11, "optB88-vdW": 0.08, "RPBE": 0.08}}, "top_above_the_free_molecule_eV": {"clean": {"rev-vdW-DF2": -1.22, "r²SCAN+rVV10": -1.37, "optB88-vdW": -1.21, "RPBE": -0.42}}, "in_rev-vdW-DF2": {"apart": {"Al(CH3)2Cl*": "Al to 4 Ti; C to 1 Ti (×2); Cl to 1 Ti", "CH3*": "C to 3 Ti"}, "at_the_top": {"bonds_to_the_slab_Å": {"Al1–Ti(l)": [2.68, 2.69, 2.7, 3.0, 3.08], "C2–Ti(l)": [2.31], "H4–Ti(l)": [2.12], "C6–Ti(l)": [2.67], "Cl10–Ti(l)": [2.53, 2.68]}, "own_bonds_Å": {"Al1–C2": 2.24, "Al1–C6": 2.04, "Al1–Cl10": 2.45}, "bader_charge_e": "not given, as its basins were doubtful", "work_function_eV": {"the_layer_alone": 3.67, "with_it": 3.59}, "wavenumbers_cm-1": "69 99 114 128 137 169 183 197 201 209 259 310 380 522 534 614 633 676 1170 1215 1300 1328 1404 1408 2659 2664 2930 2939 2982 2989"}}, "notes": ["Past the top further bonds part, to give Al(CH3)* + CH3* + Cl*, so the path doesn't end at the equation's products."], "doubts": ["Some of these results are doubtful; see the notes after them."], "notes_on_the_results": {"doubts": ["Al(CH3)2Cl* moves distant atoms of the slab or the layer by up to 0.72 Å, so its energy may include a change of the face itself.", "In rev-vdW-DF2 2 of 5 starts of Al(CH3)2Cl* didn't stay as they were. The lowest of those became Al(CH3)* + CH3* + Cl*, 1.00 eV below the given state, which may be short-lived.", "On PET-MAD 81 of 112 starts of Al(CH3)2Cl* broke up, so it may split as it lands. Its state is only the lowest that stayed whole.", "CH3* moves distant atoms of the slab or the layer by up to 0.71 Å, so its energy may include a change of the face itself.", "The top moves distant atoms of the slab or the layer by up to 0.76 Å, so its energy may include a change of the face itself."]}, "run_times": ["a search for a fragment's layers with the learned potential PET-MAD (112 atoms): 2,841 s on 16 vCPUs (AMD EPYC).", "anneals by molecular dynamics, and relaxations with a learned potential, and not DFT (110 atoms): 113 s on one shared H100.", "relaxations with a learned potential, and not DFT (110 atoms): 1 s on one shared H100.", "rev-vdW-DF2 relaxation of a slab in our DFT code, 2 runs (110 atoms): 293 to 405 s each on 16 vCPUs (AMD EPYC, Intel Xeon).", "rev-vdW-DF2 single point on a slab in our DFT code, with a search for lower electronic states, 4 runs (110 to 120 atoms): 116 to 600 s each on 16 vCPUs (AMD EPYC, Intel Xeon).", "a search for a fragment's poses with the learned potential PET-MAD (120 atoms): 1,514 s on 16 vCPUs (AMD EPYC).", "a search for a step's saddles with the learned potential PET-MAD (120 atoms): 3,541 s on 16 vCPUs (AMD EPYC).", "rev-vdW-DF2 search for a saddle and its ends in our DFT code, with the learned potential PET-MAD choosing the steps (120 atoms): 9,912 s on 16 vCPUs (Intel Xeon).", "r²SCAN+rVV10 single point on a slab in our DFT code, with a search for lower electronic states, 2 runs (110 to 120 atoms): 227 to 743 s each on 16 vCPUs (AMD EPYC, Intel Xeon).", "optB88-vdW single point on a slab in our DFT code, with a search for lower electronic states, 2 runs (110 to 120 atoms): 69 to 111 s each on 16 vCPUs (AMD EPYC, Intel Xeon).", "RPBE single point on a slab in our DFT code, with a search for lower electronic states, 2 runs (110 to 120 atoms): 75 to 187 s each on 16 vCPUs (AMD EPYC, Intel Xeon).", "rev-vdW-DF2 force constants of an adsorbate by finite differences in our DFT code, 2 runs (120 atoms): 960 to 1,485 s each on 16 vCPUs (Intel Xeon)."]}